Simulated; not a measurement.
{"formula": "Cs2KGaH6", "space_group": "Fm-3m", "property": "band gap", "method": {"name": "HSE06, without phonons or spin–orbit coupling, but for the values that name the coupling", "program": "dft", "known_error": "In our tests on 150 semiconductors to which it gave 1 to 4 eV, HSE06 missed the measured gap by 0.3 eV on average, and was up to about 1 eV too narrow in ionic ones."}, "structure": {"cell": {"a": 8.845}, "sites": [["Cs", "8c", 0.25, 0.25, 0.25], ["K", "4a", 0, 0, 0], ["Ga", "4b", 0.5, 0.5, 0.5], ["H", "24e", 0.2985, 0, 0]], "relaxed_in": "r²SCAN", "starting_structure": "a calculated one from the Alexandria database"}, "values": {"band_gap_eV": 2.84, "gap_type": "indirect", "valence_top_at": "W", "conduction_bottom_at": "Γ", "least_direct_gap_eV": 3.3, "least_direct_gap_at": "Γ", "band_gap_with_spin_orbit_eV": 2.84}, "ground_state": {"method": "r²SCAN", "program": "dft", "energy_above_hull_meV_per_atom": 47, "band_gap_eV": 2.33, "magnetic_order": "none"}, "notes_on_the_results": {"notes": ["Spin–orbit coupling doesn't change the gap in r²SCAN on this structure, and so is taken not to change HSE06's."]}, "run_times": {"this_property": ["HSE06 single point (10 atoms, 4×4×4 k-mesh): 9 s on 16 vCPUs (Intel Xeon).", "r²SCAN+SOC single point with band energies (10 atoms, 4×4×4 k-mesh, with a search for the band edges over many further k-points): 6 s on 16 vCPUs (Intel Xeon).", "Together these used 4.0 vCPU-minutes.", "Of these, the runs added for a study of the band edges with spin–orbit coupling (methods run: r²SCAN+SOC) used 96 vCPU-seconds.", "A calculation may also rest on runs that weren't added for it."]}}